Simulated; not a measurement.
{"formula": "Ca2NiZn", "space_group": "Amm2", "property": "relaxed structure and formation energy", "method": {"name": "r²SCAN", "program": "dft", "known_error": "On alloys and other crystals with few anions or none in our tests, it missed measured formation enthalpies by 0.05 eV per atom and volumes by 1.5% on average. Its competing phases and elements may have used any of our builds. Put on one zero, their energies agreed within 0.13 meV per atom in nine of ten, but about one magnetic run in fifty ended in another state."}, "notes": ["A learned potential took the relaxation's first steps, and DFT finished it. No distortion of lower symmetry was looked for, except any that an order of spins or orbitals brings, so the crystal may be unstable against one.", "The hull is built from a list of measured and predicted phases of these elements, in the same method. Most of those were relaxed by a learned potential and then loosely by DFT, which in a few left the potential's cell as it was.", "In our tests the cohesive energies of 22 transition metals missed by 0.4 eV per atom on average, and a compound carries its elements' errors in proportion.", "The states at the Fermi level are averaged over about 0.1 eV.", "A label such as Ca1 counts that element's sites, in the structure's order.", "The formation energy is relative to fcc Ca, ferromagnetic fcc Ni and hcp Zn."], "values": {"formation_energy_eV_per_atom": -0.168, "energy_above_hull_meV_per_atom": 23, "cohesive_energy_eV_per_atom": 2.74, "band_gap_eV": 0.0, "states_at_fermi_level_per_eV_per_atom": 0.56, "unenhanced_sommerfeld_coefficient_mJ_per_K2_per_mol_of_atoms": 1.33, "density_g_per_cm3": 3.55, "volume_Å3_per_atom": 23.86, "magnetic_order": "none", "dimensions_of_bonding": 3, "is_polar": true, "nearest_neighbours_Å": {"Ni–Zn": 2.39, "Ca–Ni": 2.98, "Ca–Zn": 3.0}, "neighbours": {"Ca1": "3 Ni (2 at 2.98 and 1 at 3.28 Å), 4 Zn at 3.12 Å and 6 Ca (2 at 3.71 and 4 at 3.77 Å)", "Ca2": "3 Zn (2 at 3.00 and 1 at 3.25 Å), 4 Ni at 3.13 Å and 6 Ca (2 at 3.71 and 4 at 3.77 Å)", "Ni": "2 Zn at 2.39 Å (122° apart) and 7 Ca (2 at 2.98, 4 at 3.13 and 1 at 3.28 Å)", "Zn": "2 Ni at 2.39 Å (122° apart) and 7 Ca (2 at 3.00, 4 at 3.12 and 1 at 3.25 Å)"}, "lowest_mixture_of_other_formulas": [{"formula": "Ca3NiZn2", "space_group": "Pnma", "share_of_atoms": 0.643, "formation_energy_eV_per_atom": -0.213, "structure_is_from": "Alexandria"}, {"formula": "Ca3Ni2", "space_group": "C2/m", "share_of_atoms": 0.179, "formation_energy_eV_per_atom": -0.102, "structure_is_from": "our own calculations"}, {"formula": "Ca2Ni2Zn", "space_group": "Immm", "share_of_atoms": 0.179, "formation_energy_eV_per_atom": -0.2, "structure_is_from": "OQMD"}], "energy_above_that_mixture_meV_per_atom": 23}, "structure": {"cell": {"a": 4.181, "b": 4.248, "c": 10.748}, "sites": [["Ca", "2a", 0, 0, 0], ["Ca", "2b", 0.5, 0, 0.2847], ["Ni", "2a", 0, 0, 0.6944], ["Zn", "2b", 0.5, 0, 0.5872]], "relaxed_in": "r²SCAN", "before_relaxation": {"source": "a calculated one from the Alexandria database", "space_group": "Amm2", "cell": {"a": 4.191, "b": 4.253, "c": 10.861}, "sites": [["Ca", "2a", 0, 0, 0], ["Ca", "2b", 0.5, 0, 0.2847], ["Ni", "2a", 0, 0, 0.6995], ["Zn", "2b", 0.5, 0, 0.5848]]}}, "notes_on_the_results": {"notes": ["Another structure of this formula, one from Alexandria in space group P2_1/m, lies 5 meV per atom below the crystal, which counts as a tie, and has nearly the same volume.", "No lower state came from starting with parallel or opposed spins."]}, "run_times": {"relaxation_and_ground_state": ["The learned potential PET-OMat, first guess at the structure, which DFT may not use (4 atoms): 11 s on 4 vCPUs (AMD EPYC).", "r²SCAN single point, 10 runs: from 7 s (4 atoms, 420 k-points, light settings) to 30 s (8 atoms, 210 k-points, spin-polarised, light settings) on 4 vCPUs, summing to 2.4 min.", "r²SCAN single point, 2 runs (8 atoms, spin-polarised, light settings): 6 s (200 k-points) and 11 s (240 k-points) on 16 vCPUs (AMD EPYC).", "r²SCAN relaxation (4 atoms, 420 k-points, 5 steps): 27 s on 4 vCPUs (Intel Xeon).", "r²SCAN relaxation (4 atoms, 2,304 k-points, 6 steps): 14 s on 16 vCPUs (AMD EPYC).", "r²SCAN single point with band energies (4 atoms, 480 k-points, bands at 347 k-points): 24 s on 4 vCPUs (Intel Xeon).", "Together these used 22 vCPU-minutes."]}}